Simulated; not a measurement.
{"formula": "RbNaFeBr4", "space_group": "P2_1", "property": "band gap", "method": {"name": "HSE06, without phonons or spin–orbit coupling", "program": "dft", "known_error": "In our tests on 44 magnetic insulators of 3d metals, HSE06 missed the measured gap, mostly an edge of absorption, by 0.7 eV on average, and was usually too wide."}, "notes": ["Excitations within a partly filled d shell can absorb light far below this gap.", "Coordinates of k are in the reciprocal axes of the conventional cell.", "The remaining notes are on the crystal's structure and ground state.", "r²SCAN+U+rVV10 can choose the wrong magnetic order, or give one to a crystal that really has none.", "With a U, an order of the d orbitals can distort a crystal far more than it really does."], "caution": "The crystal's structure or ground state is in some doubt; see the notes after the results.", "values": {"band_gap_eV": 3.6, "gap_type": "indirect", "valence_top_at": "zone-boundary point k = (0.5, 0.5, −0.5)", "conduction_bottom_at": "Γ", "least_direct_gap_eV": 3.65, "least_direct_gap_at": "zone-boundary point k = (0.5, 0.5, −0.5)", "sizes_of_the_largest_moments_within_atomic_spheres_μB": {"Fe": 3.53}}, "structure": {"cell": {"a": 6.988, "b": 7.335, "c": 8.979, "beta": 107.52}, "sites": [["Rb", "2a", 0.2438, 0, 0.062], ["Na", "2a", 0.2297, 0.9909, 0.5595], ["Fe", "2a", 0.2236, 0.52, 0.3279], ["Br", "2a", 0.005, 0.7587, 0.7237], ["Br", "2a", 0.0332, 0.2669, 0.7225], ["Br", "2a", 0.3994, 0.5251, 0.128], ["Br", "2a", 0.4565, 0.6089, 0.5785]], "relaxed_in": "r²SCAN+U+rVV10 (U = 2.5 eV on Fe)", "starting_structure": "a calculated one from the Alexandria database"}, "ground_state": {"method": "r²SCAN+U+rVV10", "program": "dft", "energy_above_hull_meV_per_atom": 50, "band_gap_eV": 2.91, "magnetic_order": "antiferromagnetic"}, "notes_on_the_results": {"notes": ["The remaining notes are on the crystal's structure and ground state.", "The crystal's relaxation moved far from the starting structure.", "The crystal's relaxation began in space group P2_1/m with 14 atoms in the primitive cell, and didn't keep that symmetry."]}, "run_times": {"this_property": ["HSE06 single point with band energies (14 atoms, 3×3×3 k-mesh, bands at 10 k-points, spin-polarised): 3.3 min on 16 vCPUs (Intel Xeon)."]}}